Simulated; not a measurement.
{"formula": "Sc5Zr4", "space_group": "I4/mmm", "property": "relaxed structure and formation energy", "method": {"name": "r²SCAN", "program": "dft", "known_error": "On alloys and other crystals with few anions or none in our tests, it missed measured formation enthalpies by 0.05 eV per atom and volumes by 1.5% on average. Its competing phases and elements may have used any of our builds. Put on one zero, their energies agreed within 0.13 meV per atom in nine of ten, but about one magnetic run in fifty ended in another state."}, "notes": ["A learned potential took the relaxation's first steps, and DFT finished it. No distortion of lower symmetry was looked for, except any that an order of spins or orbitals brings, so the crystal may be unstable against one.", "The hull is built from a list of measured and predicted phases of these elements, in the same method. Most of those were relaxed by a learned potential and then loosely by DFT, which in a few left the potential's cell as it was.", "In our tests the cohesive energies of 22 transition metals missed by 0.4 eV per atom on average, and a compound carries its elements' errors in proportion.", "The states at the Fermi level are averaged over about 0.1 eV.", "A label such as Sc1 counts that element's sites, in the structure's order.", "The formation energy is relative to hcp Sc (ferromagnetic in r²SCAN, unlike the real metal; the moments lower that metal by about 40 meV per Sc atom) and ω-Zr (lower in r²SCAN than its usual form).", "r²SCAN can give a metal moments that are too large, or that the real one lacks, and can choose the wrong order."], "structure": {"cell": {"a": 9.748, "c": 4.585}, "sites": [["Sc", "2a", 0, 0, 0], ["Sc", "8h", 0.3297, 0.3297, 0], ["Zr", "8i", 0.3403, 0, 0]], "relaxed_in": "r²SCAN", "before_relaxation": {"source": "a calculated one from the Alexandria database", "space_group": "I4/mmm", "cell": {"a": 9.746, "c": 4.488}, "sites": [["Sc", "2a", 0, 0, 0], ["Sc", "8h", 0.3295, 0.3295, 0], ["Zr", "8i", 0.3378, 0, 0]]}}, "values": {"formation_energy_eV_per_atom": 0.069, "energy_above_hull_meV_per_atom": 79, "cohesive_energy_eV_per_atom": 4.7, "band_gap_eV": 0.0, "states_at_fermi_level_per_eV_per_atom": 1.27, "unenhanced_sommerfeld_coefficient_mJ_per_K2_per_mol_of_atoms": 3.0, "density_g_per_cm3": 4.49, "volume_Å3_per_atom": 24.2, "magnetic_order": "antiferromagnetic", "kind_of_order_is_decided_in_this_method": true, "net_moment_μB_per_formula_unit": 0.0, "dimensions_of_bonding": 3, "is_polar": false, "nearest_neighbours_Å": {"Zr–Zr": 3.11, "Sc–Sc": 3.18}, "neighbours": {"Sc1": "8 Sc at 3.28 Å and 4 Zr at 3.32 Å [cuboctahedron]", "Sc2": "6 Sc (2 at 3.18, 2 at 3.28 and 2 at 3.32 Å) and 6 Zr (2 at 3.22 and 4 at 3.28 Å) [cuboctahedron]", "Zr": "5 Zr (1 at 3.11 and 4 at 3.18 Å) and 7 Sc (2 at 3.22, 4 at 3.28 and 1 at 3.32 Å) [cuboctahedron]"}, "lowest_mixture_of_other_formulas": [{"formula": "ScZr8", "space_group": "P6/mmm", "share_of_atoms": 0.5, "formation_energy_eV_per_atom": -0.02, "structure_is_by_analogy": true}, {"formula": "Sc", "share_of_atoms": 0.5}], "energy_above_that_mixture_meV_per_atom": 79}, "notes_on_the_results": {"notes": ["Another structure of this formula, one from Alexandria in space group I4/mmm too but with its atoms arranged differently, lies 11 meV per atom below the crystal. That structure has a formation energy of 0.058 eV per atom and 23.8 Å³ per atom, and is listed with 9 atoms in its primitive cell. On its own mesh of k-points, that structure's gap is zero in r²SCAN."]}, "run_times": {"relaxation_and_ground_state": ["The learned potential PET-MAD, first guess at the structure, which DFT may not use (9 atoms): 13 s on 4 vCPUs (AMD EPYC).", "r²SCAN single point, 6 runs: from 7 s (9 atoms, 160 k-points, light settings) to 60 s (9 atoms, 375 k-points, spin-polarised) on 4 vCPUs (Intel Xeon), summing to 3.2 min.", "r²SCAN single point, 4 runs (spin-polarised): from 26 s (18 atoms, 80 k-points, light settings) to 1.9 min (18 atoms, 324 k-points) on 16 vCPUs (Intel Xeon), summing to 4.9 min.", "r²SCAN relaxation, 2 runs (spin-polarised): 34 s (9 atoms, 180 k-points, 5 steps) and 41 s (18 atoms, 90 k-points, 4 steps) on 16 vCPUs (Intel Xeon).", "r²SCAN relaxation (18 atoms, 90 k-points, spin-polarised, 5 steps): 4.7 min on 16 vCPUs (Intel Xeon).", "r²SCAN single point, 2 runs (18 atoms, 275 k-points, spin-polarised): 2.4 to 3.5 min each on 16 vCPUs.", "r²SCAN single point with band energies (18 atoms, 324 k-points, bands at 77 k-points, spin-polarised): 46 s on 16 vCPUs (AMD EPYC).", "Together these used 4.9 vCPU-hours."]}}